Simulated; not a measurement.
{"formula": "InI2", "space_group": "Pnna", "property": "effective masses", "method": {"name": "r²SCAN+rVV10 without spin–orbit coupling or phonons, as the bare bands' conductivity masses, averaged over each edge's carriers at 300 K", "program": "The DFT code and BoltzTraP2 26.3.1", "known_error": "In our tests against HSE06 with spin–orbit coupling, r²SCAN's mean masses were 8% off for the electrons of 12 semiconductors and 13% off for the holes of nine, which were mostly too light."}, "notes": ["A carrier's mass is the harmonic mean over directions.", "The distance to the next band is the least at one k-point, among the states within 0.1 eV of the edge.", "Spin–orbit coupling on its heavy atoms can change the masses markedly.", "The remaining notes are on the crystal's structure and ground state.", "The gap of a halide in r²SCAN+rVV10 is typically 25 to 35% too narrow, by our tests."], "structure": {"cell": {"a": 8.396, "b": 10.852, "c": 11.119}, "sites": [["In", "4c", 0.25, 0, 0.1769], ["In", "4d", 0.6558, 0.25, 0.25], ["I", "8e", 0.01, 0.5484, 0.8184], ["I", "8e", 0.1549, 0.6969, 0.4585]], "relaxed_in": "r²SCAN+rVV10", "starting_structure": "a measured one from the Crystallography Open Database"}, "values": {"electron_mass_mₑ": 0.45, "electron_masses_by_direction_mₑ": {"along b": 0.44, "along a": 0.45, "along c": 0.48}, "electron_density_of_states_mass_mₑ": 0.44, "effective_density_of_conduction_states_at_300_K_per_cm3": 7.2e+18, "conduction_bottom_at": "Γ", "distance_to_the_next_conduction_band_eV": 0.17, "hole_mass_mₑ": 1.8, "hole_masses_by_direction_mₑ": {"along c": 0.9, "along a": 2.4, "along b": 8.9}, "hole_density_of_states_mass_mₑ": 3.2, "effective_density_of_valence_states_at_300_K_per_cm3": 1.4e+20, "valence_top_at": "Γ", "distance_to_the_next_valence_band_eV": 0.0}, "ground_state": {"method": "r²SCAN+rVV10", "program": "dft", "energy_above_hull_meV_per_atom": 5, "magnetic_order": "none"}, "run_times": {"this_property": ["r²SCAN+rVV10 single point with band energies, 6 runs (24 atoms, 12 k-points): from 22 s (bands at 16 k-points) to 3.4 min (bands at 320 k-points) on 16 vCPUs (AMD EPYC), summing to 10 min.", "r²SCAN+rVV10 single point with band energies (24 atoms, 12 k-points, bands at 1 k-point): 25 s on 4 vCPUs (AMD EPYC).", "BoltzTraP2, band interpolation and Boltzmann transport (24 atoms, 6 bands, 449 irreducible k-points): 6 s on 4 vCPUs (AMD EPYC).", "Together these used 2.7 vCPU-hours."]}}